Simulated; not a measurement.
{"formula": "Ni3N", "space_group": "P6_322", "property": "dilute substitutional solute", "of": {"solute": "Y", "on_the_site_of": "Ni"}, "method": {"name": "r²SCAN supercell, relaxed in a fixed cell and corrected for its strain", "program": "dft", "known_error": "In pure non-magnetic metals, plain r²SCAN missed 22 measured heats of solution by 0.13 eV on average and up to 0.5, 32 changes of volume by 0.6 Å³ and up to 3.8, with transition metals' the worst, and 18 bindings with a vacancy by 0.07 eV and up to 0.2, and all three heats at saturation were 0.3 to 0.7 eV too high; no compound was checked."}, "notes": ["One atom of Y took the place of one of Ni in a supercell of 96 atoms that repeats every 10.1 Å, and the atoms were relaxed in the fixed cell."], "structure": {"cell": {"a": 4.574, "c": 4.238}, "sites": [["Ni", "6g", 0.329, 0, 0], ["N", "2c", "1/3", "2/3", 0.25]], "relaxed_in": "r²SCAN", "starting_structure": "a calculated one from the Materials Project"}, "values": {"replaces": "Ni", "heat_of_solution_from_its_element_eV": -0.61, "chemical_potential_of_the_replaced_atom_for_that_heat_from_its_element_eV": 0.0, "heat_of_solution_at_saturation_eV": 3.31, "change_of_volume_Å3_per_solute_atom": 13.2}, "ground_state": {"method": "r²SCAN", "program": "dft", "energy_above_hull_meV_per_atom": 31, "magnetic_order": "none"}, "notes_on_the_results": {"notes": ["Its heat of solution on Ni is −0.61 eV, counted from hcp Y (space group P6_3/mmc, ferromagnetic in r²SCAN, unlike the real metal; the moments lower that metal by about 40 meV per Y atom), so dissolving it gives off heat. By these energies the host lies above a mixture of other phases, and so can't grow in equilibrium. The conditions that those would set stand in for its growth, with a chemical potential, counted from the element at 0 K, of 0.00 eV for Ni. Those conditions are richer in its gas than 1 bar at 1000 K, so that limit isn't kept here. At saturation the heat on Ni is 3.31 eV, with chemical potentials, counted from the elements at 0 K, of −3.92 eV for Y and 0.00 eV for Ni, in equilibrium with elemental Ni and solid YN from the Materials Project. The higher the heat at saturation, the less dissolves there. The other elements' sites weren't calculated, and may be cheaper. The host lies 27 meV per atom above its competing phases of other formulas, and is taken as level with them for the chemical potentials, which is a convention: setting them by the host and some of those phases could move a heat by many times that much.", "Relaxing moves the nearest atoms: 2 N by 0.23 Å outwards. The Y ends 0.29 Å off the site, and as nearest neighbours has 2 N at 2.23 Å and 4 Ni at 2.59 to 2.67 Å. By the cell's stress and the host's bulk modulus, each atom of Y would swell the crystal by 13.2 Å³, or 138% of a mean atom's volume. For the fixed cell's strain, 0.09 eV has been taken off its energy there. For a large misfit, larger cells changed the heats by up to 0.2 eV in our three tests, and may change them by more. This state has no moments, and no run started with one on the solute.", "No site between the atoms was calculated. The cell was relaxed again after the Y had been pushed 0.3 Å off its place, so that no symmetry could hold it. That gained no more than 0.02 eV. A lower form may still have been missed. Zero-point motion and the entropy of vibrations are left out."]}, "run_times": {"this_property": ["Choice of a supercell: 2 s on 16 vCPUs (Intel Xeon).", "r²SCAN single point (8 atoms, 2,112 k-points): 45 s on 16 vCPUs (AMD EPYC).", "r²SCAN single point, 4 runs: from 31 s (8 atoms, 2,112 k-points) to 9.4 min (96 atoms, 176 k-points) on 16 vCPUs (AMD EPYC), summing to 15 min.", "r²SCAN relaxation in a fixed cell, 3 runs (96 atoms, 3×3×3 k-mesh): from 3.8 min (5 steps) to 4.4 min (6 steps) on 16 vCPUs (AMD EPYC), summing to 12 min.", "Together these used 7.4 vCPU-hours.", "Its runs, timed or not, include those on the perfect crystal, but not any shared ones behind its elements' energies and its competing phases."]}}